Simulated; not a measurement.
{"fragment": "AlH(N(CH3)2)", "formula": "AlC2H7N", "face": "Al₃Ti(110)", "about": "Part of a network of reactions for the thermal atomic layer deposition of Al3Ti on itself. The slab was cut from the crystal at rev-vdW-DF2's lattice (a = 3.833, c = 8.610 Å), and is 8.1 Å thick, with its lowest 57% of atoms held and Al outermost. In rev-vdW-DF2 it had the lowest surface energy of 23 endings of 9 low-index faces that aren't polar, each in its smallest cell, at chemical potentials midway between those of the film's equilibria with its two neighbouring solids. In rev-vdW-DF2's tests of this slab with Cl, CO and an adatom, a finer k-mesh than the energies' moved an energy of adsorption by up to 0.03 eV (1.9%), a wider cell (where the site was the same) by 0.007 eV (0.5%), and more held layers by 0.07 eV (4.5%), where the percentages are of those energies' mean size.", "method": "Plane-wave PAW DFT. rev-vdW-DF2 made the structures and vibrations, from starts that learned potentials proposed, and r²SCAN+rVV10, optB88-vdW and RPBE are single points on those structures. optB88-vdW is close kin to rev-vdW-DF2, so their agreement shows little, and RPBE has no dispersion, so it binds large fragments too weakly. A star marks what is adsorbed. Each fragment is alone in its cell on a clean face, where a film that grows is crowded and rough. Energies are electronic, with no zero-point energy unless they say so. The slab is Al66Ti18, with its lowest 48 atoms held, in a cell of 1.40 nm² by 25 Å, with a dipole correction. Its k-mesh is 2×2 shifted for structures and 3×3 shifted for energies, which are extrapolated from a Gaussian smearing of 0.2 eV. Each energy had a search for lower electronic states. rev-vdW-DF2's also tested for a magnet, and the other methods have spin only where it found one. Free molecules and solids were relaxed in rev-vdW-DF2 too, in cells and meshes of their own, and each method has one cutoff for them and the slab. Atoms count as bonded within 1.22 times the sum of their covalent radii plus 0.1 Å, and hollows of different stacking aren't told apart. Wavenumbers are with the slab held still, so by the reduced mass the stretch of a bond to one of its atoms is too low, by up to about half where that atom is much the lighter.", "search": "The learned potential PET-MAD relaxed 112 starts, which were made by docking it at random sites. It then tried 64 changes to the lowest. Another learned potential relaxed 144 more starts. DFT relaxed 2 of the proposed structures.", "known_errors": ["Against 9 binding energies of H, O and small molecules on Ru, Rh and Ir, derived from measurements, the mean absolute error was 0.33 eV (29% of the mean size) in rev-vdW-DF2, 0.49 (43%) in r²SCAN+rVV10, 0.33 (29%) in optB88-vdW and 0.29 (25%) in RPBE. In rev-vdW-DF2, all of them were too strong. RPBE's error is mostly that of NH₃ and two alkanes, which it binds too weakly or not at all. In rev-vdW-DF2, 7 differences between them of over 0.2 eV (0.61 on average) were 25% off, and 100% had the right sign. So rev-vdW-DF2 missed our pass mark (0.2 eV and 25%, with differences under 50% off and 85% right in sign). Trends between faces are barely tested. No measured case had a halogen, a precursor or a large ligand, or was on Mo or a compound.", "In all 26 whole reactions that were checked against tabulated enthalpies (of metal halides, carbonyls and RuO₄), all four methods put the way from the gaseous precursor to the film too far uphill, by a mean 1.6 to 1.9 eV a molecule (47% to 57% of the mean size). Their spread doesn't show this error, and how it's shared among the steps is unknown.", "A random 75 early fragments were searched again, about three times as hard and from another seed. In rev-vdW-DF2 that found a state over 0.1 eV lower (3% of a mean formation energy) in 6 of them, by at most 0.8 eV. The larger ones among them had had about 50 to 65 starts on PET-MAD, where later ones have 112."], "first_starts_that_became_something_else_on_PET-MAD": {"Al(N(CH3)2)* + H*": 7}, "formation_energy_eV": {"reaction": "Al(solid) + 2 CH4(g) + NH3(g) → AlH(N(CH3)2)* + 2 H2(g)", "rev-vdW-DF2": 0.31, "r²SCAN+rVV10": 0.47, "optB88-vdW": 0.15, "RPBE": 1.45, "range": "1.30 eV, 218% of their mean size (0.32 eV without RPBE)", "signs": "agree"}, "in_rev-vdW-DF2": {"bonded": "Al to 4 Al and 1 Ti; N to 1 Al", "bonds_to_the_slab_Å": {"Al1–Ti(s)": [2.69], "Al1–Al(s)": [2.81, 2.82, 3.04, 3.04], "N6–Al(s)": [2.01]}, "own_bonds_Å": {"Al1–N6": 1.99, "C2–N6": 1.48, "N6–C7": 1.48, "Al1–H11": 1.61}, "bader_charge_e": -0.5, "bader_charges_e": {"Al1": 1.13, "C2": 0.29, "N6": -1.51, "C7": 0.29}, "work_function_eV": {"clean": 4.3, "with_it": 4.05}, "d_band_centre_of_the_bonded_atoms_when_clean_eV": 1.23, "largest_move_of_a_slab_atom_Å": 0.19, "poses_and_their_eV_above_it_on_the_structures_mesh": [["Al to 4 Al and 1 Ti; N to 1 Al", 0.0], ["Al to 5 Al and 1 Ti; N to 1 Al; H to 1 Al", 0.24]], "structure_Å": "Al1 0.00 0.00 1.40; C2 2.50 -0.78 2.71; H3 2.96 -0.03 2.06; H4 3.25 -1.57 2.92; H5 2.22 -0.31 3.67; N6 1.31 -1.36 2.05; C7 0.70 -2.36 2.95; H8 0.40 -1.90 3.91; H9 1.40 -3.18 3.15; H10 -0.21 -2.80 2.49; H11 -0.79 0.50 2.72; Ti(s) 0.08 0.15 -1.29; Al(s) -1.31 -2.01 -0.07; Al(s) 1.46 2.28 0.01; Al(s) 1.54 -2.01 0.17; Al(s) -1.30 2.33 -0.04"}, "run_times": ["a search for a fragment's poses with the learned potential PET-MAD (95 atoms): 536 s on 16 vCPUs (AMD EPYC).", "relaxations with a learned potential, and not DFT (95 atoms): 22 s on one shared H100.", "rev-vdW-DF2 relaxation of a slab, 3 runs (84 to 95 atoms): 22 to 73 s each on 16 vCPUs (AMD EPYC).", "rev-vdW-DF2 single point on a slab, with a search for lower electronic states, 3 runs (84 to 95 atoms): 16 to 410 s each on 16 vCPUs (AMD EPYC, Intel Xeon).", "r²SCAN+rVV10 single point on a slab, with a search for lower electronic states, 2 runs (84 to 95 atoms): 87 to 124 s each on 16 vCPUs (AMD EPYC).", "optB88-vdW single point on a slab, with a search for lower electronic states, 2 runs (84 to 95 atoms): 23 to 43 s each on 16 vCPUs (AMD EPYC).", "RPBE single point on a slab, with a search for lower electronic states, 2 runs (84 to 95 atoms): 21 to 28 s each on 16 vCPUs (AMD EPYC).", "rev-vdW-DF2 force constants of an adsorbate by finite differences in the DFT code, 2 runs (95 atoms): 356 to 1,430 s each on 16 vCPUs (AMD EPYC, Intel Xeon)."]}